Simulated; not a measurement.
{"formula": "CsGaHP3O10", "space_group": "C2", "property": "refractive index and optical absorption", "method": {"name": "r²SCAN by independent particles, moved to HSE06's gap, without excitons, local fields, phonons or spin–orbit coupling", "program": "dft", "known_error": "In our tests on 54 crystals with direct gaps over 1.2 eV, it missed the refractive index measured below the gap by 3% on average, while Abbe numbers were about a quarter too high, and absorption near the edge was often only half the measured."}, "notes": ["The onsets share the error of HSE06's gap. In our tests on 19 crystals other than halides to which it gave over 6 eV, HSE06 missed the measured gap, mostly an edge of absorption, by 0.65 eV on average, and was usually too narrow.", "The remaining notes are on the crystal's structure and ground state.", "The gap in r²SCAN is typically 20 to 30% too narrow, by our tests."], "structure": {"cell": {"a": 9.066, "b": 8.756, "c": 6.23, "beta": 111.88}, "sites": [["Cs", "2a", 0, 0, 0], ["Ga", "2b", 0, 0.6645, 0.5], ["H", "2b", 0, 0.2541, 0.5], ["P", "2a", 0, 0.5678, 0], ["P", "4c", 0.1819, 0.3831, 0.3946], ["O", "4c", 0.0517, 0.6603, 0.8383], ["O", "4c", 0.0596, 0.2568, 0.3579], ["O", "4c", 0.1431, 0.4581, 0.1384], ["O", "4c", 0.1494, 0.8297, 0.534], ["O", "4c", 0.1658, 0.5103, 0.5495]], "relaxed_in": "r²SCAN", "starting_structure": "a measured one from the Crystallography Open Database"}, "values": {"refractive_index_at_long_wavelengths": 1.56, "electronic_permittivity": 2.42, "refractive_index_at_589_nm": 1.57, "refractive_index_at_589_nm_by_polarisation": {"at 56° from c": 1.55, "along b": 1.56, "at 34° from a": 1.58}, "birefringence_at_long_wavelengths": 0.026, "birefringence_at_589_nm": 0.027, "abbe_number": 82, "onset_of_direct_absorption_at_1_per_μm_eV": 7.82, "onset_above_band_gap_eV": 0.95, "onset_of_direct_absorption_at_10_per_μm_eV": 8.79, "direct_absorption_at_589_nm_per_μm": 0, "efficiency_of_an_ideal_solar_cell_0.5_μm_thick_by_direct_absorption_percent": 0.0}, "ground_state": {"method": "r²SCAN", "program": "dft", "energy_above_hull_meV_per_atom": 0, "magnetic_order": "none"}, "notes_on_the_results": {"notes": ["Every transition is moved up by 1.18 eV, which makes the least direct gap 6.95 eV, as in HSE06. The band gap in HSE06 is 6.88 eV, and without phonons nothing is absorbed between the two.", "The transition across r²SCAN's least direct gap, at Γ, is weak: its Kane energy 2|p|²/m is 0.05 eV, as a mean over polarisations. The first transition at that point whose mean Kane energy is 1 eV or more lies 1.37 eV higher.", "Direct absorption that is under 1 per μm, but can still matter in a thick piece, begins at the least direct gap of 6.95 eV.", "Some polarisation reaches 1 per μm at 7.54 eV, and at 8.32 eV all of them do, a spread of 0.78 eV. The first polarisation lies along a and the last nearly perpendicular to the ab plane, 82° apart.", "Up to 14 eV, the mean ε₂, smoothed, has a peak of 2.7 at 11.9 eV."]}, "run_times": {"this_property": ["HSE06 single point with band energies (16 atoms, 3×3×3 k-mesh, bands at 5 k-points): 23 s on 16 vCPUs (AMD EPYC).", "r²SCAN single point with independent-particle optics, 2 runs (16 atoms, 80 k-points): 25 s (1 k-point for the optics, 34 empty bands) and 4.7 min (53 empty bands) on 4 vCPUs (AMD EPYC).", "Together these used 26 vCPU-minutes."]}}